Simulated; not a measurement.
{"series": "A film of polar (Pca2₁) Hf₀.₅Zr₀.₅O₂, at the polar bulk's lattice, between Al(111) electrodes", "what_changes": "the film's orientation", "about": "These values are gathered from the members' own records, and the series may have further members that aren't given here. A pair of members is compared in the methods that have both. The methods disagree on it if two put it in opposite orders, each by more than any stated margin, and it's otherwise too close to tell if one is within that margin. Signs are counted likewise. A percentage is null where the mean size is within the margin. Agreement between methods doesn't show that they're right.", "quantities": [{"quantity": "the electron barrier at the top electrode, with the polarisation pointing towards it, with HSE06's band edges, in eV", "methods_and_checks": ["Each is a shorted, periodic stack at 0 K, relaxed in r²SCAN+rVV10 in VASP from one domain, with interfaces that the learned potential PET-MAD proposed. The other methods are single points on that structure. The electrodes are strained onto the film, by amounts and in cells that can differ between members. An alloy is one ordered arrangement. A stack with an electrode of pure Fe, Co or Ni has collinear spin, and any other has no spin, even if it's magnetic. A barrier is the distance from the Fermi level to the film's band edge, extrapolated to its outermost cations along the straight line of the electrostatic potential at its middle's atoms, whose slope is the field. In a polar (001) fluorite that line is fitted with a tail from each face, which falls to 31% a plane, so its field is the one that the middle would have without the faces' distortions. The values with HSE06's edges are r²SCAN+rVV10's, moved by HSE06's shift of the edge in the film's bulk, so for one bulk their changes are r²SCAN+rVV10's own. These ideal interfaces miss our marks against measured ones, which are rough, oxidised and full of defects. Our 52 barriers with HSE06's edges are a mean of 0.6 eV (28%) off, counting three that we couldn't calculate as wholly wrong, and their changes between electrodes 0.47 eV (94%), with 71% of signs right. In GaN the Fermi level always came out too near the valence band, by up to 1.2 eV. In our own tests, HSE06 in the whole stack differed from its edges alone by a mean of 0.15 eV, and by up to 0.7 (25%). An electrode twice as thick moved two stacks' barriers by up to 0.07 eV (3%), and Quantum ESPRESSO matched VASP's PBEsol barriers to a mean of 0.01 eV (under 1%). Faces of nearly the same energy can have very different barriers, and the search can miss a lower one. Between HfO₂, Hf₀.₅Zr₀.₅O₂ and ZrO₂ on one electrode, beyond the usual shift between those films, 30% of the barriers differed by over 0.25 eV (14% of their mean), and the worst by 2.5 eV, which can reverse the change on switching. So such a difference may come from the face that was found, and not from the film or electrode."], "members": [{"member": "(001), 8 cation planes thick", "note": "Its cell has 26 Å², with an electrode strained by up to 7%.", "HSE06's edges on r²SCAN+rVV10's line-up": 2.02}, {"member": "(111), 6 cation planes thick", "note": "Its cell has 45 Å², with an electrode strained by up to 4%.", "HSE06's edges on r²SCAN+rVV10's line-up": 1.5}]}, {"quantity": "the electron barrier at the top electrode, with the polarisation pointing towards it, in eV", "methods_and_checks": ["Each is a shorted, periodic stack at 0 K, relaxed in r²SCAN+rVV10 in VASP from one domain, with interfaces that the learned potential PET-MAD proposed. The other methods are single points on that structure. The electrodes are strained onto the film, by amounts and in cells that can differ between members. An alloy is one ordered arrangement. A stack with an electrode of pure Fe, Co or Ni has collinear spin, and any other has no spin, even if it's magnetic. A barrier is the distance from the Fermi level to the film's band edge, extrapolated to its outermost cations along the straight line of the electrostatic potential at its middle's atoms, whose slope is the field. In a polar (001) fluorite that line is fitted with a tail from each face, which falls to 31% a plane, so its field is the one that the middle would have without the faces' distortions. These ideal interfaces miss our marks against measured ones, which are rough, oxidised and full of defects. Our 52 barriers with HSE06's edges are a mean of 0.6 eV (28%) off, counting three that we couldn't calculate as wholly wrong, and their changes between electrodes 0.47 eV (94%), with 71% of signs right. In GaN the Fermi level always came out too near the valence band, by up to 1.2 eV. In our own tests, HSE06 in the whole stack differed from its edges alone by a mean of 0.15 eV, and by up to 0.7 (25%). An electrode twice as thick moved two stacks' barriers by up to 0.07 eV (3%), and Quantum ESPRESSO matched VASP's PBEsol barriers to a mean of 0.01 eV (under 1%). Faces of nearly the same energy can have very different barriers, and the search can miss a lower one. Between HfO₂, Hf₀.₅Zr₀.₅O₂ and ZrO₂ on one electrode, beyond the usual shift between those films, 30% of the barriers differed by over 0.25 eV (14% of their mean), and the worst by 2.5 eV, which can reverse the change on switching. So such a difference may come from the face that was found, and not from the film or electrode."], "members": [{"member": "(001), 8 cation planes thick", "note": "Its cell has 26 Å², with an electrode strained by up to 7%.", "r²SCAN+rVV10": 1.6, "PBEsol": 1.36, "LDA": 1.31, "RPBE": 1.43, "TASK": 1.93}, {"member": "(111), 6 cation planes thick", "note": "Its cell has 45 Å², with an electrode strained by up to 4%.", "r²SCAN+rVV10": 1.08, "PBEsol": 0.88, "LDA": 0.82, "RPBE": 0.95, "TASK": 1.37}], "agreement": {"margin": 0.05, "all methods": {"on_each_member's_sign": {"agree": 2, "disagree": 0}, "on_each_pair's_order": {"agree": 1, "disagree": 0}}, "PBEsol against r²SCAN+rVV10": {"on_each_member's_sign": {"agree": 2, "disagree": 0}, "on_each_pair's_order": {"agree": 1, "disagree": 0}, "mean_difference": -0.22, "mean_absolute_difference_as_percent_of_the_mean_size": 16.4, "mean_absolute_difference_in_changes_between_members_as_percent_of_their_mean_size": 7.7}, "LDA against r²SCAN+rVV10": {"on_each_member's_sign": {"agree": 2, "disagree": 0}, "on_each_pair's_order": {"agree": 1, "disagree": 0}, "mean_difference": -0.275, "mean_absolute_difference_as_percent_of_the_mean_size": 20.5, "mean_absolute_difference_in_changes_between_members_as_percent_of_their_mean_size": 5.8}, "RPBE against r²SCAN+rVV10": {"on_each_member's_sign": {"agree": 2, "disagree": 0}, "on_each_pair's_order": {"agree": 1, "disagree": 0}, "mean_difference": -0.15, "mean_absolute_difference_as_percent_of_the_mean_size": 11.2, "mean_absolute_difference_in_changes_between_members_as_percent_of_their_mean_size": 7.7}, "TASK against r²SCAN+rVV10": {"on_each_member's_sign": {"agree": 2, "disagree": 0}, "on_each_pair's_order": {"agree": 1, "disagree": 0}, "mean_difference": 0.31, "mean_absolute_difference_as_percent_of_the_mean_size": 23.1, "mean_absolute_difference_in_changes_between_members_as_percent_of_their_mean_size": 7.7}}}, {"quantity": "the electron barrier at the top electrode, with the polarisation pointing away from it, with HSE06's band edges, in eV", "methods_and_checks": ["Each is a shorted, periodic stack at 0 K, relaxed in r²SCAN+rVV10 in VASP from one domain, with interfaces that the learned potential PET-MAD proposed. The other methods are single points on that structure. The electrodes are strained onto the film, by amounts and in cells that can differ between members. An alloy is one ordered arrangement. A stack with an electrode of pure Fe, Co or Ni has collinear spin, and any other has no spin, even if it's magnetic. A barrier is the distance from the Fermi level to the film's band edge, extrapolated to its outermost cations along the straight line of the electrostatic potential at its middle's atoms, whose slope is the field. In a polar (001) fluorite that line is fitted with a tail from each face, which falls to 31% a plane, so its field is the one that the middle would have without the faces' distortions. The values with HSE06's edges are r²SCAN+rVV10's, moved by HSE06's shift of the edge in the film's bulk, so for one bulk their changes are r²SCAN+rVV10's own. These ideal interfaces miss our marks against measured ones, which are rough, oxidised and full of defects. Our 52 barriers with HSE06's edges are a mean of 0.6 eV (28%) off, counting three that we couldn't calculate as wholly wrong, and their changes between electrodes 0.47 eV (94%), with 71% of signs right. In GaN the Fermi level always came out too near the valence band, by up to 1.2 eV. In our own tests, HSE06 in the whole stack differed from its edges alone by a mean of 0.15 eV, and by up to 0.7 (25%). An electrode twice as thick moved two stacks' barriers by up to 0.07 eV (3%), and Quantum ESPRESSO matched VASP's PBEsol barriers to a mean of 0.01 eV (under 1%). Faces of nearly the same energy can have very different barriers, and the search can miss a lower one. Between HfO₂, Hf₀.₅Zr₀.₅O₂ and ZrO₂ on one electrode, beyond the usual shift between those films, 30% of the barriers differed by over 0.25 eV (14% of their mean), and the worst by 2.5 eV, which can reverse the change on switching. So such a difference may come from the face that was found, and not from the film or electrode."], "members": [{"member": "(001), 8 cation planes thick", "note": "Its cell has 26 Å², with an electrode strained by up to 7%.", "HSE06's edges on r²SCAN+rVV10's line-up": 1.83}, {"member": "(111), 6 cation planes thick", "note": "Its cell has 45 Å², with an electrode strained by up to 4%.", "HSE06's edges on r²SCAN+rVV10's line-up": 1.43}]}, {"quantity": "the electron barrier at the top electrode, with the polarisation pointing away from it, in eV", "methods_and_checks": ["Each is a shorted, periodic stack at 0 K, relaxed in r²SCAN+rVV10 in VASP from one domain, with interfaces that the learned potential PET-MAD proposed. The other methods are single points on that structure. The electrodes are strained onto the film, by amounts and in cells that can differ between members. An alloy is one ordered arrangement. A stack with an electrode of pure Fe, Co or Ni has collinear spin, and any other has no spin, even if it's magnetic. A barrier is the distance from the Fermi level to the film's band edge, extrapolated to its outermost cations along the straight line of the electrostatic potential at its middle's atoms, whose slope is the field. In a polar (001) fluorite that line is fitted with a tail from each face, which falls to 31% a plane, so its field is the one that the middle would have without the faces' distortions. These ideal interfaces miss our marks against measured ones, which are rough, oxidised and full of defects. Our 52 barriers with HSE06's edges are a mean of 0.6 eV (28%) off, counting three that we couldn't calculate as wholly wrong, and their changes between electrodes 0.47 eV (94%), with 71% of signs right. In GaN the Fermi level always came out too near the valence band, by up to 1.2 eV. In our own tests, HSE06 in the whole stack differed from its edges alone by a mean of 0.15 eV, and by up to 0.7 (25%). An electrode twice as thick moved two stacks' barriers by up to 0.07 eV (3%), and Quantum ESPRESSO matched VASP's PBEsol barriers to a mean of 0.01 eV (under 1%). Faces of nearly the same energy can have very different barriers, and the search can miss a lower one. Between HfO₂, Hf₀.₅Zr₀.₅O₂ and ZrO₂ on one electrode, beyond the usual shift between those films, 30% of the barriers differed by over 0.25 eV (14% of their mean), and the worst by 2.5 eV, which can reverse the change on switching. So such a difference may come from the face that was found, and not from the film or electrode."], "members": [{"member": "(001), 8 cation planes thick", "note": "Its cell has 26 Å², with an electrode strained by up to 7%.", "r²SCAN+rVV10": 1.41, "PBEsol": 1.18, "LDA": 1.1, "RPBE": 1.25, "TASK": 1.68}, {"member": "(111), 6 cation planes thick", "note": "Its cell has 45 Å², with an electrode strained by up to 4%.", "r²SCAN+rVV10": 1.0, "PBEsol": 0.8, "LDA": 0.73, "RPBE": 0.87, "TASK": 1.26}], "agreement": {"margin": 0.05, "all methods": {"on_each_member's_sign": {"agree": 2, "disagree": 0}, "on_each_pair's_order": {"agree": 1, "disagree": 0}}, "PBEsol against r²SCAN+rVV10": {"on_each_member's_sign": {"agree": 2, "disagree": 0}, "on_each_pair's_order": {"agree": 1, "disagree": 0}, "mean_difference": -0.215, "mean_absolute_difference_as_percent_of_the_mean_size": 17.8, "mean_absolute_difference_in_changes_between_members_as_percent_of_their_mean_size": 7.3}, "LDA against r²SCAN+rVV10": {"on_each_member's_sign": {"agree": 2, "disagree": 0}, "on_each_pair's_order": {"agree": 1, "disagree": 0}, "mean_difference": -0.29, "mean_absolute_difference_as_percent_of_the_mean_size": 24.1, "mean_absolute_difference_in_changes_between_members_as_percent_of_their_mean_size": 9.8}, "RPBE against r²SCAN+rVV10": {"on_each_member's_sign": {"agree": 2, "disagree": 0}, "on_each_pair's_order": {"agree": 1, "disagree": 0}, "mean_difference": -0.145, "mean_absolute_difference_as_percent_of_the_mean_size": 12.0, "mean_absolute_difference_in_changes_between_members_as_percent_of_their_mean_size": 7.3}, "TASK against r²SCAN+rVV10": {"on_each_member's_sign": {"agree": 2, "disagree": 0}, "on_each_pair's_order": {"agree": 1, "disagree": 0}, "mean_difference": 0.265, "mean_absolute_difference_as_percent_of_the_mean_size": 22.0, "mean_absolute_difference_in_changes_between_members_as_percent_of_their_mean_size": 2.4}}}, {"quantity": "the upward polarisation in the film's middle, as a share of the bulk's at the same strain, after relaxing from the upward state", "methods_and_checks": ["Each is a shorted, periodic stack at 0 K, relaxed in r²SCAN+rVV10 in VASP from one domain, with interfaces that the learned potential PET-MAD proposed. The other methods are single points on that structure. The electrodes are strained onto the film, by amounts and in cells that can differ between members. An alloy is one ordered arrangement. A stack with an electrode of pure Fe, Co or Ni has collinear spin, and any other has no spin, even if it's magnetic. The barriers' changes on switching also miss our mark. Eight are a mean of 0.7 eV (130%) from measured ones, which is worse than guessing no change. SrRuO₃'s screening length on BaTiO₃ is 2.1 and 3.4 times two measured ones. An electrode twice as thick moved two stacks' changes by 0.05 eV (14 and 10%). Faces of nearly the same energy can have very different barriers, and the search can miss a lower one. Between HfO₂, Hf₀.₅Zr₀.₅O₂ and ZrO₂ on one electrode, beyond the usual shift between those films, 30% of the barriers differed by over 0.25 eV (14% of their mean), and the worst by 2.5 eV, which can reverse the change on switching. So such a difference may come from the face that was found, and not from the film or electrode."], "members": [{"member": "(001), 8 cation planes thick", "note": "Its cell has 26 Å², with an electrode strained by up to 7%.", "r²SCAN+rVV10": 1.03}, {"member": "(111), 6 cation planes thick", "note": "Its cell has 45 Å², with an electrode strained by up to 4%.", "r²SCAN+rVV10": 1.01}]}, {"quantity": "the top electrode's electron barrier with the polarisation pointing away from it, less that with it pointing towards it, in eV", "methods_and_checks": ["Each is a shorted, periodic stack at 0 K, relaxed in r²SCAN+rVV10 in VASP from one domain, with interfaces that the learned potential PET-MAD proposed. The other methods are single points on that structure. The electrodes are strained onto the film, by amounts and in cells that can differ between members. An alloy is one ordered arrangement. A stack with an electrode of pure Fe, Co or Ni has collinear spin, and any other has no spin, even if it's magnetic. A barrier is the distance from the Fermi level to the film's band edge, extrapolated to its outermost cations along the straight line of the electrostatic potential at its middle's atoms, whose slope is the field. In a polar (001) fluorite that line is fitted with a tail from each face, which falls to 31% a plane, so its field is the one that the middle would have without the faces' distortions. A cubic electrode on a perovskite starts from one registry in both polarities, and otherwise each polarity has its own lowest interfaces. A change in their bonding can outweigh the imperfect screening, and reverse the sign. The barriers' changes on switching also miss our mark. Eight are a mean of 0.7 eV (130%) from measured ones, which is worse than guessing no change. SrRuO₃'s screening length on BaTiO₃ is 2.1 and 3.4 times two measured ones. An electrode twice as thick moved two stacks' changes by 0.05 eV (14 and 10%). Faces of nearly the same energy can have very different barriers, and the search can miss a lower one. Between HfO₂, Hf₀.₅Zr₀.₅O₂ and ZrO₂ on one electrode, beyond the usual shift between those films, 30% of the barriers differed by over 0.25 eV (14% of their mean), and the worst by 2.5 eV, which can reverse the change on switching. So such a difference may come from the face that was found, and not from the film or electrode."], "members": [{"member": "(001), 8 cation planes thick", "note": "Its cell has 26 Å², with an electrode strained by up to 7%.", "r²SCAN+rVV10": -0.19, "PBEsol": -0.18, "LDA": -0.2, "RPBE": -0.18, "TASK": -0.24}, {"member": "(111), 6 cation planes thick", "note": "Its cell has 45 Å², with an electrode strained by up to 4%.", "r²SCAN+rVV10": -0.07, "PBEsol": -0.08, "LDA": -0.1, "RPBE": -0.08, "TASK": -0.11}], "agreement": {"margin": 0.05, "all methods": {"on_each_member's_sign": {"agree": 2, "disagree": 0}, "on_each_pair's_order": {"agree": 1, "disagree": 0}}, "PBEsol against r²SCAN+rVV10": {"on_each_member's_sign": {"agree": 2, "disagree": 0}, "on_each_pair's_order": {"agree": 1, "disagree": 0}, "mean_difference": 0.0, "mean_absolute_difference_as_percent_of_the_mean_size": 7.7, "mean_absolute_difference_in_changes_between_members_as_percent_of_their_mean_size": 16.7}, "LDA against r²SCAN+rVV10": {"on_each_member's_sign": {"agree": 2, "disagree": 0}, "on_each_pair's_order": {"agree": 1, "disagree": 0}, "mean_difference": -0.02, "mean_absolute_difference_as_percent_of_the_mean_size": 15.4, "mean_absolute_difference_in_changes_between_members_as_percent_of_their_mean_size": 16.7}, "RPBE against r²SCAN+rVV10": {"on_each_member's_sign": {"agree": 2, "disagree": 0}, "on_each_pair's_order": {"agree": 1, "disagree": 0}, "mean_difference": 0.0, "mean_absolute_difference_as_percent_of_the_mean_size": 7.7, "mean_absolute_difference_in_changes_between_members_as_percent_of_their_mean_size": 16.7}, "TASK against r²SCAN+rVV10": {"on_each_member's_sign": {"agree": 2, "disagree": 0}, "on_each_pair's_order": {"agree": 1, "disagree": 0}, "mean_difference": -0.045, "mean_absolute_difference_as_percent_of_the_mean_size": 34.6, "mean_absolute_difference_in_changes_between_members_as_percent_of_their_mean_size": 8.3}}}, {"quantity": "the top electrode's effective screening length, in Å", "methods_and_checks": ["Each is a shorted, periodic stack at 0 K, relaxed in r²SCAN+rVV10 in VASP from one domain, with interfaces that the learned potential PET-MAD proposed. The other methods are single points on that structure. The electrodes are strained onto the film, by amounts and in cells that can differ between members. An alloy is one ordered arrangement. A stack with an electrode of pure Fe, Co or Ni has collinear spin, and any other has no spin, even if it's magnetic. A barrier is the distance from the Fermi level to the film's band edge, extrapolated to its outermost cations along the straight line of the electrostatic potential at its middle's atoms, whose slope is the field. In a polar (001) fluorite that line is fitted with a tail from each face, which falls to 31% a plane, so its field is the one that the middle would have without the faces' distortions. The effective screening length is ε₀ times the barrier's change on switching, over the displacement field's. A cubic electrode on a perovskite starts from one registry in both polarities, and otherwise each polarity has its own lowest interfaces. A change in their bonding can outweigh the imperfect screening, and reverse the sign. The barriers' changes on switching also miss our mark. Eight are a mean of 0.7 eV (130%) from measured ones, which is worse than guessing no change. SrRuO₃'s screening length on BaTiO₃ is 2.1 and 3.4 times two measured ones. An electrode twice as thick moved two stacks' changes by 0.05 eV (14 and 10%). Faces of nearly the same energy can have very different barriers, and the search can miss a lower one. Between HfO₂, Hf₀.₅Zr₀.₅O₂ and ZrO₂ on one electrode, beyond the usual shift between those films, 30% of the barriers differed by over 0.25 eV (14% of their mean), and the worst by 2.5 eV, which can reverse the change on switching. So such a difference may come from the face that was found, and not from the film or electrode."], "members": [{"member": "(001), 8 cation planes thick", "note": "Its cell has 26 Å², with an electrode strained by up to 7%.", "r²SCAN+rVV10": -0.014}, {"member": "(111), 6 cation planes thick", "note": "Its cell has 45 Å², with an electrode strained by up to 4%.", "r²SCAN+rVV10": -0.01}]}, {"quantity": "the field along the polarisation, in MV/cm", "methods_and_checks": ["Each is a shorted, periodic stack at 0 K, relaxed in r²SCAN+rVV10 in VASP from one domain, with interfaces that the learned potential PET-MAD proposed. The other methods are single points on that structure. The electrodes are strained onto the film, by amounts and in cells that can differ between members. An alloy is one ordered arrangement. A stack with an electrode of pure Fe, Co or Ni has collinear spin, and any other has no spin, even if it's magnetic. A barrier is the distance from the Fermi level to the film's band edge, extrapolated to its outermost cations along the straight line of the electrostatic potential at its middle's atoms, whose slope is the field. In a polar (001) fluorite that line is fitted with a tail from each face, which falls to 31% a plane, so its field is the one that the middle would have without the faces' distortions. A cubic electrode on a perovskite starts from one registry in both polarities, and otherwise each polarity has its own lowest interfaces. A change in their bonding can outweigh the imperfect screening, and reverse the sign. The barriers' changes on switching also miss our mark. Eight are a mean of 0.7 eV (130%) from measured ones, which is worse than guessing no change. SrRuO₃'s screening length on BaTiO₃ is 2.1 and 3.4 times two measured ones. An electrode twice as thick moved two stacks' changes by 0.05 eV (14 and 10%). Faces of nearly the same energy can have very different barriers, and the search can miss a lower one. Between HfO₂, Hf₀.₅Zr₀.₅O₂ and ZrO₂ on one electrode, beyond the usual shift between those films, 30% of the barriers differed by over 0.25 eV (14% of their mean), and the worst by 2.5 eV, which can reverse the change on switching. So such a difference may come from the face that was found, and not from the film or electrode."], "members": [{"member": "(001), 8 cation planes thick", "note": "Its cell has 26 Å², with an electrode strained by up to 7%.", "r²SCAN+rVV10": 1.05, "PBEsol": 1.03, "LDA": 1.16, "RPBE": 1.01, "TASK": 1.38}, {"member": "(111), 6 cation planes thick", "note": "Its cell has 45 Å², with an electrode strained by up to 4%.", "r²SCAN+rVV10": 0.51, "PBEsol": 0.56, "LDA": 0.67, "RPBE": 0.53, "TASK": 0.78}], "agreement": {"margin": 0.3, "all methods": {"on_each_member's_sign": {"agree": 2, "disagree": 0}, "on_each_pair's_order": {"agree": 1, "disagree": 0}}, "PBEsol against r²SCAN+rVV10": {"on_each_member's_sign": {"agree": 2, "disagree": 0}, "on_each_pair's_order": {"agree": 1, "disagree": 0}, "mean_difference": 0.015, "mean_absolute_difference_as_percent_of_the_mean_size": 4.5, "mean_absolute_difference_in_changes_between_members_as_percent_of_their_mean_size": 13.0}, "LDA against r²SCAN+rVV10": {"on_each_member's_sign": {"agree": 2, "disagree": 0}, "on_each_pair's_order": {"agree": 1, "disagree": 0}, "mean_difference": 0.135, "mean_absolute_difference_as_percent_of_the_mean_size": 17.3, "mean_absolute_difference_in_changes_between_members_as_percent_of_their_mean_size": 9.3}, "RPBE against r²SCAN+rVV10": {"on_each_member's_sign": {"agree": 2, "disagree": 0}, "on_each_pair's_order": {"agree": 1, "disagree": 0}, "mean_difference": -0.01, "mean_absolute_difference_as_percent_of_the_mean_size": 3.8, "mean_absolute_difference_in_changes_between_members_as_percent_of_their_mean_size": 11.1}, "TASK against r²SCAN+rVV10": {"on_each_member's_sign": {"agree": 2, "disagree": 0}, "on_each_pair's_order": {"agree": 1, "disagree": 0}, "mean_difference": 0.3, "mean_absolute_difference_as_percent_of_the_mean_size": 38.5, "mean_absolute_difference_in_changes_between_members_as_percent_of_their_mean_size": 11.1}}}]}